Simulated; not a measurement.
{"formula": "Hf2Fe", "space_group": "I4/mcm", "property": "orbital make-up of the electronic states", "method": {"name": "r²SCAN, with Löwdin's projections of the states", "program": "our DFT code", "known_error": "In our tests on 61 crystals, our DFT code and VASP agreed within 0.05 eV on a centre and 1 point on a share nine times in ten, but another choice of orbitals often changes a share by 10 to 60% of itself, and typically moves a centre by 0.1 eV, or by 0.3 for an early metal's d and 0.7 for a metal's p."}, "notes": ["Our DFT code projects the states on free atoms' orbitals, made orthogonal by Löwdin's method, and our own script averages over energy, so counts and shares are approximate.", "A shell's centre is the mean energy of the middle 80% of its filled states, over all its element's atoms, and its marks are the means around their 10% and 90% points. Its count includes its share of the bonds, so a formally empty shell has one too.", "Energies are from the Fermi level, and states are counted down to −12 eV, or −17 for Hf 5d. A shell may have gaps between its marks, so its centre is a mean and needn't be a level. Weight in a distant band can pull a mark far out, and the centre too.", "Densities of states are of both spins, and are converged to about 5%, except beside narrow peaks and in dips. Those at the Fermi level are averaged over about 0.1 eV, so beside a steep edge they take in its tail.", "The rest of the states lies in shells that aren't named, such as most elements' outer s, or in no orbital, as between the atoms. Most metals' empty p shells aren't projected on, so their neighbours' counts and shares take in part of that weight.", "These states are calculated without spin–orbit coupling, which would split Hf 5d.", "The remaining notes are on the crystal's structure and ground state.", "r²SCAN puts the magnetic metals Cr, Fe and Co too low in energy beside many of their compounds, so one that has been made can seem unstable, most of all where that element is among its competing phases.", "r²SCAN can give a metal moments that are too large, or that the real one lacks, and can choose the wrong order."], "caution": "The crystal's structure or ground state is in some doubt; see the notes after the results.", "structure": {"cell": {"a": 6.187, "c": 5.675}, "sites": [["Hf", "8h", 0.1783, 0.6783, 0], ["Fe", "4a", 0, 0, 0.25]], "relaxed_in": "r²SCAN", "starting_structure": "a calculated one from the Alexandria database"}, "values": {"filled_shells": {"Hf 5d": {"electrons_per_atom": 3.1, "centre_eV": -1.77, "lower_mark_eV": -3.6, "upper_mark_eV": -0.3}, "Fe 3d": {"electrons_per_atom": 6.9, "centre_eV": -1.65, "lower_mark_eV": -3.0, "upper_mark_eV": -0.5}}, "states_at_the_fermi_level_per_eV_per_atom": 0.84, "mean_states_per_eV_per_atom_in_ranges_from_the_fermi_level": {"−1.5 to 0 eV": 1.43, "−0.3 to 0 eV": 1.3, "0 to 0.3 eV": 0.72, "0 to 1.5 eV": 0.91}, "shares_at_the_fermi_level_percent": {"Hf 5d": 59, "Fe 3d": 28, "the rest": 12}, "states_at_the_fermi_level_per_eV_per_atom_of_its_element": {"Hf 5d": 0.74, "Fe 3d": 0.71}}, "ground_state": {"method": "r²SCAN", "program": "our DFT code", "energy_above_hull_meV_per_atom": 125, "magnetic_order": "antiferromagnetic", "kind_of_order_is_decided_in_this_method": false}, "notes_on_the_results": {"notes": ["Within 1.5 eV of the Fermi level the density of states, per eV and atom and averaged over about 0.1 eV, is highest (1.82) at −1.20 eV. It stays above half of that from −2.68 to −0.03 eV, which reaches beyond those 1.5 eV. Within 1.5 eV of the Fermi level it is lowest (0.55) at +0.45 eV.", "The remaining notes are on the crystal's structure and ground state.", "Another structure of this formula, a measured one (COD 1525330) in space group Fd-3m, lies 44 meV per atom below the crystal.", "The magnetic order is undecided, since the lowest states are too close to rank with confidence."]}, "run_times": {"this_property": ["Our DFT code, r²SCAN single point with density of states (6 atoms, 9×9×9 k-mesh, 16×16×16 k-mesh for the density of states, spin-polarised): 2.2 min on 16 vCPUs (Intel Xeon)."]}}